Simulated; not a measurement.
{"formula": "V4Ga3Al2", "space_group": "C2/m", "property": "altermagnetism and spin splitting", "method": {"name": "r²SCAN", "program": "dft", "known_error": "Its classing of a given order agreed with a second analysis for all 137 antiferromagnets in our tests, so it is as sure as the calculated order and structure."}, "notes": ["In the calculated order, spins are opposed in all of the V1–V2 pairs at 2.62 Å and in all of the V2–V2 pairs at 2.73 Å. An element's sites are numbered as they come in the structure. The real crystal's pattern can be another.", "The remaining notes are on the crystal's structure and ground state.", "r²SCAN's large moments on V made several metals' volumes over 5% too large in our tests."], "caution": "The crystal's structure or ground state is in some doubt; see the notes after the results.", "structure": {"cell": {"a": 9.19, "b": 3.433, "c": 8.661, "beta": 107.4}, "sites": [["V", "4i", 0.0006, 0, 0.6777], ["V", "4i", 0.3335, 0, 0.1154], ["Ga", "2a", 0, 0, 0], ["Ga", "4i", 0.341, 0, 0.4468], ["Al", "4i", 0.3325, 0, 0.7786]], "relaxed_in": "r²SCAN", "starting_structure": "a calculated one from the Alexandria database"}, "values": {"is_altermagnet": false, "largest_spin_moment_within_a_sphere_μB": 1.54}, "ground_state": {"method": "r²SCAN", "program": "dft", "energy_above_hull_meV_per_atom": 77, "magnetic_order": "antiferromagnetic"}, "notes_on_the_results": {"notes": ["It isn't an altermagnet, since a translation takes one spin's atoms to the other's, which makes the two spins' bands the same at every k-point. None of the orders that were searched is one.", "The remaining notes are on the crystal's structure and ground state.", "Only some starts reach its moments, and DFT often gives such a metal moments that the real one lacks, so this one's may not be real."]}}